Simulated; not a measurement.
{"formula": "InGeTe3", "space_group": "R-3", "property": "electronic permittivity and Born charges", "method": {"name": "HSE06 perturbation theory, with the ions held, on the structure from r²SCAN+rVV10", "program": "dft", "known_error": "In our tests of HSE06 on 19 crystals without moments, the electronic permittivity was typically 2% from the measured one, and at worst 35% too low."}, "notes": ["Those differ slightly, which adds to the error of any difference between the runs, and can by itself fail a check.", "The indices and the reflectance, at normal incidence, hold well below the gap and above the vibrations, and the polarisability is by Clausius and Mossotti's relation. A single permittivity is a mean over directions, and the single index and the reflectance follow from the mean electronic permittivity. The principal indices are listed lowest first, and the birefringence is their spread.", "Tensors have x along a and y in the plane of a and b, and a Born tensor is that of the atom at its site's listed position, with a row for each direction of the field.", "The structure's stability wasn't tested in HSE06.", "The values leave out spin–orbit coupling.", "The remaining notes are on the crystal's structure and ground state.", "Without spin–orbit coupling, a narrow gap in r²SCAN+rVV10 of a compound of Sb, Te, Hg or Tl can be too wide as well as too narrow.", "With spin–orbit coupling a gap in r²SCAN+rVV10 is usually too narrow, so it needn't be nearer the real one than the gap without."], "caution": "Some of these results are doubtful; see the notes after them.", "values": {"electronic_permittivity": 11.0, "refractive_index": 3.31, "principal_refractive_indices": [2.849, 3.517, 3.517], "birefringence": 0.668, "reflectance_below_the_gap": 0.287, "electronic_polarisability_Å3_per_formula_unit": 29.2, "electronic_permittivity_tensor": [[12.4, 0, 0], [0, 12.4, 0], [0, 0, 8.12]], "born_charges_e": [{"site": "In", "mean": 3.81, "tensor": [[4.61, -0.01, 0], [0.01, 4.61, 0], [0, 0, 2.23]]}, {"site": "Ge", "mean": 1.61, "tensor": [[2.21, 0.02, 0], [-0.02, 2.21, 0], [0, 0, 0.42]]}, {"site": "Te", "mean": -1.81, "tensor": [[-2.22, 0.12, 0.23], [0.12, -2.33, -0.33], [0.05, -0.05, -0.88]]}]}, "structure": {"cell": {"a": 7.144, "c": 21.591}, "sites": [["In", "6c", 0, 0, 0.1664], ["Ge", "6c", 0, 0, 0.4442], ["Te", "18f", 0.0012, 0.348, 0.4119]], "relaxed_in": "r²SCAN+rVV10", "starting_structure": "a calculated one from the Open Quantum Materials Database"}, "ground_state": {"method": "r²SCAN+rVV10", "program": "dft", "energy_above_hull_meV_per_atom": 0, "magnetic_order": "none"}, "notes_on_the_results": {"notes": ["The field's first k-mesh was too coarse, so HSE06's response is from a finer one.", "Where the gap without exact exchange is narrow or closed, as it is here, HSE06's electronic permittivity can be far off."]}, "run_times": {"this_property": ["HSE06 single point (10 atoms, 25 k-points): 15 s on 16 vCPUs (AMD EPYC).", "HSE06 DFPT permittivity and Born charges with their ground state (10 atoms, 25 k-points): 12 min on 32 vCPUs (AMD EPYC).", "r²SCAN DFPT permittivity and Born charges with their ground state (10 atoms, 25 k-points): 63 s on 16 vCPUs (AMD EPYC).", "r²SCAN DFPT permittivity and Born charges with their ground state (10 atoms, 81 k-points, 9×9×9 k-mesh for the density and further k-points of its own for the field's response): 2.2 min on 16 vCPUs (AMD EPYC).", "HSE06 DFPT permittivity and Born charges with their ground state (10 atoms, 100 k-points, further k-points of its own for the field's response): 10 min on 32 vCPUs (AMD EPYC).", "Together these used 13 vCPU-hours."]}}